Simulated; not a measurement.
{"material": "amorphous SiO₂/largely crystalline HfO₂ with an oxide layer of 50% Nd and 50% P", "family": "dipole layers between amorphous silica and largely crystalline hafnia", "design": {"dopant": "Nd", "codopant": "P", "share": 50}, "added_cations_1e14_per_cm2": {"Nd": 3.63, "P": 3.63}, "method": "Learned potentials made this structure. NEP89 quenched the two films, and PET-MAD relaxed them, and then, with every mass set to 25 u, melted the middle of the stack at 5000 K, held it at 3200 K for 4.5 ps, cooled it to 1400 K in 9 ps and then to 100 K, and relaxed it. r²SCAN in our DFT code at 500 eV (PAW, Γ point, dipole correction) then relaxed it for up to 12 steps, towards 0.12 eV/Å. Atoms tagged 0 stayed where the potentials put them, and those tagged 2 moved as one body. The undoped stacks' and crystalline oxides' values were calculated beforehand in our DFT code, with the same PAW files. A threshold shift is the vacuum step of a blank, which is the same stack with a layer of HfO₂, less this stack's. The learned potential is poor for open 4f shells, so it melted La in place of Nd, and only the DFT relaxation tells the two apart. There Nd is trivalent, with its 4f electrons held in the core, so their levels are left out of the gap. In trials with P alone, no chain of bonds joined the silica to the hafnia in 3 of 16 cells. The shift of such a cell is that of two separate faces with the oxide between them, and not of a bonded gate stack.", "check_against_measurements": "This method missed its check: for six elements, differences between mean shifts were 0.32 V off, where 0.25 was allowed and predicting no change gives 0.44. That supports a large change's direction, and not its size. The other quantities are unchecked. No measured shift was compared for Nd. No measured shift was compared for P.", "limits": "There is no silicon channel, gate metal or fixed charge, and the layer was put at the interface by hand. The potentials have no explicit long-range electrostatics. PET-MAD's energies favour large dipoles more than r²SCAN's do, so it probably exaggerates differences between layers. The slab's free faces can set its gap. The melt's height is fixed by an assumed volume for each oxide, which the added thickness mostly repeats.", "note": "This is one small glass. Its step scatters from glass to glass by 0.6 to 1.2 V, depending on the layer, so only the mean of many is a prediction. A state's shares are as our DFT code divides it among the atoms, and another division would give other shares.", "caution": "Some of these results are doubtful; see the notes after them.", "zero_of_the_shifts": "The blank only adds HfO₂ to HfO₂, which should shift nothing, yet its vacuum step lies 0.26 ± 0.05 V from that of the stack with no layer, for an unknown cause. So the zero of these shifts is unsure by about that much, and those from the blank were mostly more negative than the measured ones.", "threshold_shift_of_all_cells_V": {"mean": -0.519, "standard_error": 0.081, "cells": 128, "mean_from_the_stack_with_no_layer": -0.254}, "r2SCAN": {"vacuum_step_hafnia_less_silica_eV": -2.467, "slab_gap_eV": 2.946, "highest_filled_state_shares": {"Si": 0.01, "O": 0.94, "Hf": 0.0, "P": 0.0, "Nd": 0.05}, "lowest_empty_state_shares": {"Si": 0.0, "O": 0.39, "Hf": 0.61, "P": 0.0, "Nd": 0.0}, "threshold_shift_V": 0.325, "largest_force_left_eV_per_angstrom": 0.039, "dopants": {"Nd": {"effective_coordination_number": 4.76, "oxygen_bond_angstrom": 2.327, "share_of_its_oxygens_on_Si": 0.32, "share_of_its_oxygens_on_Hf": 0.37}, "P": {"effective_coordination_number": 3.88, "oxygen_bond_angstrom": 1.535, "share_of_its_oxygens_on_Si": 0.27, "share_of_its_oxygens_on_Hf": 0.33}}, "Si_O_Si_bridges": 42, "oxygens_on_one_Si": 12, "O_O_bonds": 0}, "structure_from_the_learned_potentials": {"cell_angstrom": [10.5, 10.5, 30.0], "elements": "Si Si O O O Si O Si Si O O Si O O Si O O O O O O Si O O Si Si Si Si O O O Si O O O O Si O Si O O O O O Si O O O Si O O Si O Si O O Si O O O Si O Si O O O O O Si O Si O Hf O Hf O O O O O O O O O Hf Hf Hf Hf O O O O O O O Hf Hf Hf O O O O O Hf Hf O O O O Hf O Hf O O O Hf O Hf Hf O Hf O O Hf O O O O Hf Hf Hf O Hf O O O O O Hf O Hf O O O O P O P O O O O Nd P Nd O O Nd O O O O O Nd O O P O", "tags": "110100111011100001001011010000100110001000000011011111000101111100111011111111111121212121222112112221222221222212122122121212212121112121111222111111111111111111111111", "positions_angstrom": [[10.14, 8.073, 12.784], [5.753, 7.528, 9.558], [6.332, 1.3, 5.246], [2.679, 5.357, 12.489], [5.314, 8.679, 8.454], [4.929, 1.329, 6.1], [5.758, 3.327, 13.823], [8.009, 3.493, 10.612], [2.14, 1.795, 12.607], [9.841, 3.925, 6.973], [6.837, 2.411, 11.036], [6.853, 1.091, 11.957], [0.285, 4.617, 11.279], [1.359, 10.039, 5.493], [8.41, 9.022, 7.44], [3.289, 8.158, 5.673], [5.456, 6.79, 6.469], [7.835, 4.736, 11.58], [3.045, 9.826, 7.686], [9.927, 9.384, 7.011], [4.561, 6.526, 10.086], [8.284, 3.799, 7.435], [5.145, 4.533, 17.322], [7.609, 1.221, 13.435], [10.483, 0.13, 6.138], [0.467, 0.142, 14.335], [7.74, 1.018, 6.021], [6.879, 6.454, 7.164], [4.402, 2.863, 6.18], [0.426, 1.409, 7.008], [1.614, 2.421, 11.238], [3.821, 6.833, 6.452], [3.861, 0.31, 5.41], [9.056, 4.376, 17.234], [9.428, 0.29, 14.896], [8.003, 7.577, 6.835], [0.567, 2.962, 7.4], [3.082, 6.84, 7.931], [0.335, 3.148, 10.592], [7.867, 2.301, 7.007], [8.279, 9.181, 9.032], [9.19, 0.723, 5.267], [6.716, 6.516, 8.783], [3.444, 5.372, 5.826], [4.472, 10.071, 8.459], [1.948, 3.514, 6.825], [5.383, 0.558, 12.262], [4.216, 0.069, 9.961], [2.856, 9.693, 6.056], [9.46, 8.697, 16.783], [9.357, 2.585, 10.922], [3.406, 5.823, 9.128], [6.623, 8.134, 10.779], [9.371, 7.465, 15.72], [8.104, 3.951, 9.027], [0.556, 2.949, 9.018], [3.469, 4.04, 6.775], [2.831, 0.402, 12.242], [7.447, 10.14, 6.802], [2.989, 7.752, 14.663], [4.35, 3.051, 14.447], [3.134, 2.748, 13.433], [1.463, 5.698, 11.548], [0.667, 6.99, 12.196], [3.98, 4.497, 8.28], [5.157, 0.792, 7.634], [2.073, 5.793, 10.007], [7.727, 10.5, 11.175], [4.144, 10.249, 11.565], [7.414, 4.981, 6.739], [7.987, 9.03, 10.624], [9.147, 8.406, 11.55], [7.54, 6.718, 20.566], [0.762, 7.885, 19.059], [7.424, 1.428, 20.525], [1.157, 5.307, 19.3], [9.294, 2.006, 21.079], [9.14, 5.479, 20.899], [3.904, 4.59, 15.147], [8.268, 0.196, 19.015], [5.886, 7.885, 21.174], [0.47, 2.686, 19.191], [2.324, 9.56, 24.745], [7.495, 8.135, 19.017], [2.322, 2.876, 23.22], [2.313, 3.612, 18.981], [5.821, 8.125, 23.225], [9.355, 8.943, 18.831], [4.072, 6.722, 22.739], [2.456, 0.035, 20.904], [9.323, 9.557, 24.75], [7.571, 9.244, 22.933], [2.321, 1.5, 24.692], [6.278, 6.268, 13.932], [4.177, 2.592, 19.036], [4.074, 0.211, 24.317], [1.086, 6.473, 17.6], [0.665, 1.345, 20.624], [2.322, 6.751, 24.695], [0.572, 9.244, 22.929], [0.575, 6.723, 22.738], [3.433, 0.133, 18.468], [0.572, 3.994, 22.927], [5.822, 2.877, 23.22], [7.573, 0.21, 24.318], [2.32, 4.309, 24.746], [7.57, 6.724, 22.739], [3.772, 5.025, 19.703], [4.071, 1.473, 22.736], [7.572, 5.46, 24.318], [0.574, 1.472, 22.734], [9.322, 2.876, 23.219], [9.366, 8.08, 20.91], [5.823, 4.305, 24.749], [5.749, 0.208, 20.211], [4.072, 5.46, 24.32], [7.573, 1.472, 22.735], [2.939, 0.953, 16.644], [0.573, 5.46, 24.317], [9.323, 6.747, 24.692], [2.36, 9.147, 19.462], [4.072, 3.994, 22.932], [2.338, 7.67, 21.062], [9.322, 8.126, 23.224], [0.424, 10.344, 19.255], [4.075, 9.247, 22.928], [9.322, 1.496, 24.688], [2.052, 2.529, 17.267], [2.323, 8.127, 23.222], [4.087, 1.283, 20.57], [0.573, 0.211, 24.316], [4.114, 8.114, 19.181], [4.255, 6.738, 20.652], [4.29, 9.289, 16.265], [5.822, 9.554, 24.754], [2.336, 2.65, 20.953], [9.323, 4.307, 24.747], [1.484, 0.073, 15.598], [5.676, 4.012, 19.337], [5.76, 2.666, 21.082], [0.248, 6.502, 20.686], [5.823, 1.494, 24.687], [7.573, 3.994, 22.93], [5.819, 6.746, 24.695], [0.823, 1.481, 13.514], [8.055, 1.088, 14.918], [8.086, 6.502, 16.325], [8.428, 5.676, 17.636], [2.683, 5.175, 17.224], [4.286, 1.916, 15.608], [2.347, 8.023, 17.117], [5.986, 5.422, 20.735], [9.254, 2.107, 17.68], [3.47, 8.038, 16.029], [5.888, 9.542, 18.179], [7.243, 5.536, 18.589], [7.3, 2.733, 19.0], [7.623, 4.674, 13.82], [0.15, 6.482, 15.897], [4.438, 6.757, 16.45], [4.142, 8.704, 11.825], [8.434, 2.492, 15.406], [7.175, 0.366, 15.9], [4.434, 6.749, 12.873], [0.456, 9.353, 13.361], [9.494, 6.53, 18.382], [4.073, 5.211, 16.53], [9.21, 7.619, 14.107]]}, "structure_after_r2SCAN": {"cell_angstrom": [10.5, 10.5, 30.0], "elements": "Si Si O O O Si O Si Si O O Si O O Si O O O O O O Si O O Si Si Si Si O O O Si O O O O Si O Si O O O O O Si O O O Si O O Si O Si O O Si O O O Si O Si O O O O O Si O Si O Hf O Hf O O O O O O O O O Hf Hf Hf Hf O O O O O O O Hf Hf Hf O O O O O Hf Hf O O O O Hf O Hf O O O Hf O Hf Hf O Hf O O Hf O O O O Hf Hf Hf O Hf O O O O O Hf O Hf O O O O P O P O O O O Nd P Nd O O Nd O O O O O Nd O O P O", "tags": "110100111011100001001011010000100110001000000011011111000101111100111011111111111121212121222112112221222221222212122122121212212121112121111222111111111111111111111111", "positions_angstrom": [[10.14, 7.973, 12.661], [5.746, 7.524, 9.548], [6.332, 1.3, 5.246], [2.741, 5.312, 12.443], [5.314, 8.679, 8.454], [4.929, 1.329, 6.1], [5.89, 3.093, 13.502], [8.005, 3.456, 10.592], [2.13, 1.625, 12.536], [9.841, 3.925, 6.973], [6.84, 2.363, 11.008], [6.813, 1.061, 11.956], [0.363, 4.509, 11.345], [1.359, 10.039, 5.493], [8.41, 9.022, 7.44], [3.289, 8.158, 5.673], [5.456, 6.79, 6.469], [7.853, 4.699, 11.565], [3.045, 9.826, 7.686], [9.927, 9.384, 7.011], [4.562, 6.494, 10.062], [8.284, 3.799, 7.435], [5.389, 4.323, 17.01], [7.678, 0.976, 13.416], [10.483, 0.13, 6.138], [0.464, 0.054, 14.368], [7.74, 1.018, 6.021], [6.879, 6.454, 7.164], [4.402, 2.863, 6.18], [0.426, 1.409, 7.008], [1.544, 2.205, 11.181], [3.821, 6.833, 6.452], [3.861, 0.31, 5.41], [9.539, 4.08, 17.065], [9.518, 0.46, 15.111], [8.003, 7.577, 6.835], [0.567, 2.962, 7.4], [3.082, 6.84, 7.931], [0.332, 3.072, 10.59], [7.867, 2.301, 7.007], [8.279, 9.181, 9.032], [9.19, 0.723, 5.267], [6.716, 6.516, 8.783], [3.444, 5.372, 5.826], [4.472, 10.071, 8.459], [1.948, 3.514, 6.825], [5.337, 0.535, 12.281], [4.217, 0.081, 9.959], [2.856, 9.693, 6.056], [9.547, 8.407, 16.469], [9.344, 2.543, 10.91], [3.4, 5.805, 9.105], [6.646, 8.062, 10.778], [9.525, 7.15, 15.449], [8.104, 3.951, 9.027], [0.556, 2.949, 9.018], [3.469, 4.04, 6.775], [2.787, 0.198, 12.234], [7.447, 10.14, 6.802], [3.208, 7.584, 14.402], [4.485, 2.839, 14.151], [3.199, 2.612, 13.212], [1.514, 5.636, 11.519], [0.744, 6.987, 12.064], [3.98, 4.497, 8.28], [5.157, 0.792, 7.634], [2.066, 5.724, 9.967], [7.643, 10.456, 11.147], [4.155, 10.172, 11.539], [7.414, 4.981, 6.739], [7.968, 9.005, 10.599], [9.18, 8.393, 11.453], [7.756, 6.426, 20.224], [0.978, 7.622, 18.731], [7.63, 1.137, 20.187], [1.373, 5.034, 18.982], [9.513, 1.712, 20.728], [9.364, 5.196, 20.584], [4.099, 4.368, 14.868], [8.457, -0.094, 18.69], [6.114, 7.597, 20.846], [0.717, 2.376, 18.847], [2.541, 9.264, 24.4], [7.674, 7.837, 18.675], [2.539, 2.58, 22.874], [2.537, 3.356, 18.66], [6.038, 7.829, 22.88], [9.542, 8.653, 18.515], [4.289, 6.425, 22.394], [2.665, -0.25, 20.579], [9.541, 9.26, 24.405], [7.789, 8.947, 22.587], [2.538, 1.204, 24.347], [6.241, 6.153, 13.916], [4.408, 2.333, 18.688], [4.291, -0.086, 23.972], [1.317, 6.221, 17.279], [0.888, 1.054, 20.279], [2.54, 6.454, 24.35], [0.79, 8.947, 22.584], [0.792, 6.426, 22.393], [3.677, -0.092, 18.2], [0.789, 3.697, 22.582], [6.039, 2.58, 22.875], [7.79, -0.087, 23.973], [2.537, 4.012, 24.401], [7.788, 6.427, 22.394], [4.002, 4.752, 19.385], [4.288, 1.176, 22.391], [7.79, 5.164, 23.973], [0.792, 1.175, 22.389], [9.54, 2.58, 22.874], [9.567, 7.798, 20.574], [6.041, 4.008, 24.404], [5.965, -0.07, 19.881], [4.289, 5.164, 23.975], [7.791, 1.176, 22.39], [3.168, 0.722, 16.373], [0.79, 5.163, 23.972], [9.54, 6.45, 24.347], [2.586, 8.865, 19.126], [4.29, 3.698, 22.586], [2.56, 7.396, 20.723], [9.54, 7.83, 22.878], [0.604, 10.062, 18.934], [4.293, 8.95, 22.583], [9.54, 1.2, 24.343], [2.321, 2.323, 16.941], [2.541, 7.83, 22.877], [4.294, 0.995, 20.201], [0.79, -0.086, 23.97], [4.354, 7.87, 18.865], [4.48, 6.472, 20.306], [4.533, 9.066, 16.02], [6.039, 9.258, 24.409], [2.566, 2.371, 20.619], [9.54, 4.01, 24.402], [1.561, -0.135, 15.544], [5.908, 3.729, 19.0], [5.976, 2.384, 20.744], [0.46, 6.222, 20.34], [6.041, 1.198, 24.342], [7.79, 3.698, 22.584], [6.037, 6.449, 24.35], [0.867, 1.375, 13.54], [7.987, 1.002, 14.918], [8.354, 6.045, 16.039], [8.752, 5.31, 17.384], [2.919, 4.955, 16.937], [4.471, 1.667, 15.276], [2.573, 7.801, 16.846], [6.203, 5.146, 20.391], [9.453, 1.813, 17.423], [3.708, 7.822, 15.768], [6.133, 9.317, 17.859], [7.551, 5.149, 18.297], [7.52, 2.427, 18.665], [7.598, 4.582, 13.762], [0.388, 6.287, 15.578], [4.648, 6.544, 16.186], [4.239, 8.623, 11.715], [8.136, 2.438, 15.408], [7.189, 0.135, 15.856], [4.542, 6.63, 12.635], [0.267, 9.268, 13.426], [9.723, 6.294, 18.096], [4.303, 4.999, 16.232], [9.215, 7.293, 13.872]]}, "notes_on_the_results": {"known_limit": "Where our DFT code holds a lanthanide's 4f shell in the core, it uses pslibrary's PAW files with an added f projector. That projector was set by agreement with VASP, so a repeat in VASP isn't wholly independent. "}, "run_times": ["melt and quench of 2 cells with the learned potential PET-MAD, 64 runs (168 atoms): 2,090 to 5,038 s each on 4 vCPUs (AMD EPYC, Intel Xeon).", "r²SCAN relaxation in our DFT code, 128 runs (168 atoms): 156 to 801 s each on 16 vCPUs (AMD EPYC, Intel Xeon).", "HSE06 single point in our DFT code, 4 runs (168 atoms): 459 to 855 s each on 16 vCPUs (AMD EPYC, Intel Xeon)."]}